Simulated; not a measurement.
{"formula": "La2Pt4SbAs3", "space_group": "P-4m2", "property": "optical response and colour of a metal", "method": {"name": "r²SCAN", "program": "dft", "known_error": "In our tests on 21 metals, its reflectance near 633 nm missed the measured one by 4 percentage points in the median, but by 19 to 28 in copper, TiN and AuAl₂, and in an earlier test by 38 in VN."}, "notes": ["The spectrum is that of independent particles, without local fields or spin–orbit coupling. The free electrons' damping isn't calculated, but taken as 0.1 eV. The transitions between bands are smeared by 0.1 eV, and their lifetimes, which would smooth peaks and dips, are left out.", "A reflectance is a flat surface's at normal incidence, and the colour is that of its mirror reflection in daylight. They and ε are means over polarisations. The film is free-standing and has that mean ε, and the sunlight is AM1.5G. The sphere is far smaller than the wavelength, and a value for a range is a mean over photon energy.", "r²SCAN misplaces the f levels of La, so the transitions from or to them are unreliable.", "The lowest plasmon is taken as the first energy at which ε₁ rises through zero with an ε₂ under 2, or under 5 if that zero is sharp. The strongest peak of energy loss can lie far higher. Over 8 eV ε₁ often grazes zero, so the plasmon can be many eV wide, and another zero could have counted. Its energy hasn't been tested against measurement."], "structure": {"cell": {"a": 4.539, "c": 10.037}, "sites": [["La", "2g", 0, 0.5, 0.2364], ["Pt", "1a", 0, 0, 0], ["Pt", "1b", 0.5, 0.5, 0], ["Pt", "2g", 0, 0.5, 0.6298], ["Sb", "1c", 0.5, 0.5, 0.5], ["As", "1d", 0, 0, 0.5], ["As", "2g", 0, 0.5, 0.875]], "relaxed_in": "r²SCAN", "starting_structure": "a calculated one from the Alexandria database"}, "values": {"unscreened_plasma_energy_of_free_electrons_eV": 3.8, "least_unscreened_plasma_energy_over_polarisations_eV": 2.93, "polarisation_of_plasmon_and_onset": "across c", "lowest_plasmon_eV": 13.76, "interband_onset_eV": null, "reflectance_percent": {"450 nm": 45, "550 nm": 47, "633 nm": 47, "650 nm": 47}, "permittivity_at_633_nm": {"ε1": 3.3, "ε2": 16}, "interband_ε2": {"0.5 eV": 62, "0.75 eV": 50, "1 eV": 26, "1.25 eV": 17, "1.5 eV": 14, "2 eV": 16, "3 eV": 12, "5 eV": 8.6}, "colour_CIELAB": {"L*": 74, "a*": 1, "b*": 2, "C*": 2}, "sunlight_absorbed_by_an_opaque_piece_percent": 46, "daylight_through_a_10_nm_film_percent": 29, "width_of_hyperbolic_range_eV": 0.0, "absorption_of_a_small_sphere_in_water_um2_per_um3": {"400 to 700 nm": 16, "700 to 1350 nm": 7.5}, "mean_interband_ε2_from_800_to_2500_nm": 32}, "ground_state": {"method": "r²SCAN", "program": "dft", "energy_above_hull_meV_per_atom": 116, "magnetic_order": "none"}, "notes_on_the_results": {"notes": ["The free electrons' plasma energy is 3.80 eV (4.2 across c and 2.9 along c). The plasmon is given for light polarised across c, where the crystal conducts best. That polarisation's ε₁ first rises through zero at 1.49 eV, but with an ε₂ of 16 that is too damped to count as a plasmon. The lowest zero that is sharp, or has little loss, is the plasmon at 13.76 eV.", "For light polarised across c, the ε₂ of the transitions between bands is already over 1 at 0.3 eV, the lowest energy that is looked at, so no onset is given. A clear window, in which it stays under 1 just above the plasmon, is looked for only where the plasmon lies under 5 eV.", "At 633 nm, depending on the polarisation, it reflects 50% across c and 43% along c, a contrast of 7 points.", "The absorption of a small sphere of it in water has no strong, clear peak between 0.5 and 5 eV, but rises to 47 μm² per μm³ by 5 eV. The sphere's plasmon needs ε₁ near −3.5 and a small ε₂.", "From 5.73 eV to 6.22 eV, ε₁ is negative for one polarisation and positive for another, and that is the widest of several such stretches. But to count as hyperbolic it has to be larger in size than ε₂ in both, and no such range is 0.05 eV wide. Within that stretch it comes nearest at 6.00 eV, where ε is 0.71 + 9.1i across c and −0.42 + 8.4i along c."]}, "run_times": {"this_property": ["r²SCAN single point with independent-particle optics (10 atoms, 294 k-points, 147-point k-mesh for the optics, 182 bands, k·p interpolation between the k-points): 3.2 min on 4 vCPUs (Intel Xeon)."]}}